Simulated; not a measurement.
{"material": "amorphous As₃₀Ge₂₀Te₅₀", "nominal_atomic_percent": {"As": 30.0, "Ge": 20.0, "Te": 50.0}, "how_its_cells_were_made": "A learned potential (a NEP) cooled 6 melts of about 100 atoms (starting temperature 1200 K) at 0.7 K/ps, under 0.3 GPa, and another, PET-MAD, annealed them. VASP, in r²SCAN+rVV10 without spin, then relaxed each glass's atoms and volume at 0 K. The melts were cooled under a load, which was chosen to bring six trial glasses near their measured densities. So fast a quench leaves more disorder than a real glass has, and the composition may really crystallise or unmix.", "cells": 6, "density": {"method": "The volume that VASP's r²SCAN+rVV10 gave after the learned potential's quench.", "known_error": "It was about 4% under the measured density in 32 chalcogenide glasses and films.", "g_per_cm3": 5.28}, "thermal_conductivity": {"method": "Calculated by the harmonic theory of Allen and Feldman, in r²SCAN+rVV10 without spin, by our plane-wave PAW DFT code. That relaxed each cell's atoms again at its volume, to 0.003 eV/Å, and found its force constants by perturbation theory, at 300 eV and Γ. They were interpolated to 4×4×4 wavevectors, with the long-ranged forces of the Born charges. Those forces are left out in cells 3 and 5, and the levels there are smeared by 0.05 eV. A mode's diffusivity sums its couplings to the others by the heat flux, and we gave that sum's delta function a Gaussian's standard deviation of 0.33 meV, which is four spacings of the lower half of the modes. The modes have Bose–Einstein statistics, and the structure is frozen at every temperature. Anharmonicity, the long free paths of sound waves, any electrons' heat and a film's interfaces are left out.", "known_error": "It usually reads low, and it failed its check on changes. For about 35 chalcogenide glasses and films at room temperature, it gave a median of about 0.75 of the measured value, and 0.6 to 1.15 for eight in ten. Most bulk selenides read about 0.7, as did Ge₂Sb₂Te₅, the best-measured film, while one laboratory's films and two Te-rich glasses mostly read high. It followed the changes among bulk Ge–Ga–Se glasses, but among like tellurides it did worse than assuming none. Other temperatures are unchecked, and many such glasses soften or crystallise below 600 K.", "numerical_tests": "In tests on about ten chalcogenide cells, another k-point moved the value at 300 K by up to 4%, and the recommended 500 eV by about 1% at most. Leaving out the Born charges' forces lowered it by 2 to 6%. VASP's force constants, with our own sum, gave 7% more in one cell. Twice the atoms moved GeSe₂'s by −1 ± 3%.", "at_300_k_w_per_m_k": 0.136, "its_standard_error_over_the_cells": 0.003, "by_cell_at_300_k_w_per_m_k": {"1": 0.133, "2": 0.136, "3": 0.139, "4": 0.139, "5": 0.124, "6": 0.142}, "thermal_diffusivity_at_300_k_mm2_per_s": 0.108, "by_temperature_w_per_m_k": {"100 K": 0.126, "150 K": 0.132, "200 K": 0.134, "250 K": 0.135, "300 K": 0.136, "400 K": 0.136, "500 K": 0.136, "600 K": 0.137}, "notes_on_the_results": {"cautions": ["Cell 3: Its response to a field was very uneven, or off by over 10% by the program's estimate, so it was run again without the field.", "Cell 5: Its response to a field was very uneven, or off by over 10% by the program's estimate, so it was run again without the field."]}}, "minimum_thermal_conductivity": {"method": "Cahill and Pohl's formula, for comparison, with the speeds of sound from Voigt's averages of VASP's r²SCAN+rVV10 elastic constants. For those a learned potential proposed how the ions follow a strain.", "known_error": "It reads high. For about 35 chalcogenides, the value at 300 K was a median 1.3 times the measured one, and 1.1 to 2.1 for eight in ten. Such cells' Young's moduli average about 14% under the measured ones, so the speeds are probably a little low.", "longitudinal_and_transverse_speeds_km_per_s": [2.39, 1.3], "at_300_k_w_per_m_k": 0.27, "at_high_temperature_w_per_m_k": 0.28}, "thermodynamics": {"method": "Our harmonic sums over the same r²SCAN+rVV10 modes of our DFT code, at constant volume.", "known_error": "They weren't checked against measurements. They leave out anharmonicity, expansion, the glass transition and the configurational entropy.", "heat_capacity_j_per_g_k": {"100 K": 0.187, "150 K": 0.215, "200 K": 0.228, "250 K": 0.234, "300 K": 0.238, "400 K": 0.242, "500 K": 0.244, "600 K": 0.245}, "vibrational_entropy_at_300_k_j_per_k_and_mole_of_atoms": 44.6, "zero_point_energy_mev_per_atom": 22.6}, "vibrations": {"method": "Our sums over the same harmonic r²SCAN+rVV10 modes and Allen–Feldman diffusivities of our DFT code, with the cells pooled. A participation ratio is 1 where all atoms share a mode's energy equally.", "known_error": "They weren't checked against measurements. In four cells of various glasses, VASP's wavenumbers agreed within about 5 cm⁻¹ (root mean square). So small a cell describes the lowest band poorly, and overstates a localised mode's participation ratio.", "columns": ["per cent of the modes", "their mean diffusivity in mm²/s", "per cent of the conductivity at 300 K", "their mean participation ratio at Γ", "per cent of the infrared intensity at Γ, by the Born charges of cells 1, 2, 4 and 6"], "by_wavenumber_per_cm": {"0 to 20": [2.5, 0.503, 12.3, 0.32, 0.7], "20 to 40": [10.3, 0.274, 27.2, 0.4, 3.3], "40 to 60": [13.7, 0.189, 24.9, 0.43, 5.9], "60 to 80": [13.7, 0.136, 17.8, 0.44, 9.7], "80 to 100": [10.2, 0.09, 8.7, 0.4, 6.3], "100 to 120": [5.0, 0.044, 2.1, 0.22, 7.3], "120 to 140": [4.8, 0.022, 1.0, 0.13, 7.3], "140 to 160": [4.8, 0.02, 0.9, 0.11, 10.7], "160 to 180": [4.9, 0.014, 0.6, 0.08, 9.5], "180 to 200": [7.7, 0.018, 1.2, 0.12, 10.5], "200 to 220": [9.1, 0.022, 1.8, 0.15, 11.5], "220 to 240": [7.9, 0.017, 1.2, 0.11, 9.4], "240 to 260": [4.5, 0.008, 0.3, 0.06, 6.7], "260 to 280": [1.0, 0.003, 0.0, 0.04, 1.1]}}, "dielectric_response": {"method": "Perturbation theory in r²SCAN+rVV10 by our DFT code, on one shifted k-point, with the ions' part from the harmonic modes at Γ. One soft mode can dominate that part in a cell, so these are medians over cells 1, 2, 4 and 6.", "known_error": "These weren't checked against measurements, and defect levels in a quenched cell's gap can inflate them. In 99 chalcogenide cells the electronic constant was a median 6% above that of a method in VASP, and the static one 9%. In cells 1, 2, 4 and 6, the program warned that the k-points may be too few for this response.", "electronic_dielectric_constant": 15.3, "static_dielectric_constant": 24.6, "mean_born_charges_e": {"As": 0.35, "Ge": 2.01, "Te": -1.03}}, "run_times": ["r²SCAN+rVV10 relaxation, perturbation theory with a field and Allen–Feldman sums in our DFT code, 6 runs (100 atoms): 1,066 to 1,756 s each on 16 vCPUs (AMD EPYC).", "r²SCAN+rVV10 relaxation, perturbation theory and Allen–Feldman sums in our DFT code, 2 runs (100 atoms): 1,032 to 1,165 s each on 16 vCPUs (AMD EPYC)."]}